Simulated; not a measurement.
{"formula": "Cs2RuCl4F2", "space_group": "I4/mmm", "property": "magnetic ordering temperature, exchange couplings and magnons", "method": {"name": "r²SCAN+rVV10 fit to collinear orders' energies, with a classical Monte Carlo", "program": "The DFT code and UppASD 6.0.2", "known_error": "On insulators in our tests, it came within a quarter of the measured ordering temperature for 8 of 17, and was mostly too high."}, "notes": ["These values belong to the calculated collinear order, which may well not be the real one, and another order would have others.", "The couplings are from the energies of collinear orders, with the relaxed crystal held. 10 runs were made, in cells of up to 36 atoms. The k-meshes have 24 to 50 points.", "The Curie–Weiss temperature is much rougher than an ordering temperature, and can have the wrong sign where couplings compete.", "A coupling's neighbours are the number of such pairs that an atom of its first site has, on average.", "With the same couplings, quantum spins S would have mean-field and Curie–Weiss temperatures (S + 1)/S times as large as these classical ones.", "The remaining notes are on the crystal's structure and ground state.", "Without a U, the gap in r²SCAN+rVV10 of a compound with moments on an open d shell can be several times too narrow.", "r²SCAN+rVV10 can choose the wrong magnetic order, or give one to a crystal that really has none."], "caution": "Some of these results are doubtful; see the notes after them.", "structure": {"cell": {"a": 6.977, "c": 10.029}, "sites": [["Cs", "4d", 0, 0.5, 0.25], ["Ru", "2a", 0, 0, 0], ["Cl", "8h", 0.2383, 0.2383, 0], ["F", "4e", 0, 0, 0.1889]], "relaxed_in": "r²SCAN+rVV10", "starting_structure": "a calculated one, made by putting other elements into a structure from the Materials Project or the Crystallography Open Database and relaxing it with the learned potential PET-OMat"}, "values": {"neel_temperature_K": 0.64, "mean_field_temperature_K": 1.7, "curie_weiss_temperature_K": -4.4, "model_keeps_the_order": true, "magnon_bandwidth_meV": 0.79, "fastest_magnon_speed_km_per_s": 0.59, "mean_spins_with_what_they_induce_μB": {"Ru": 2.0}, "chief_couplings": [{"pair": "Ru–Ru", "distance_Å": 6.98, "neighbours": 4, "spins": "opposed", "J_meV": -0.11}, {"pair": "Ru–Ru", "distance_Å": 7.03, "neighbours": 8, "spins": "half opposed", "J_meV": -0.09}]}, "ground_state": {"method": "r²SCAN+rVV10", "program": "dft", "energy_above_hull_meV_per_atom": 14, "magnetic_order": "antiferromagnetic", "kind_of_order_is_decided_in_this_method": false}, "notes_on_the_results": {"notes": ["They are fitted to E = −Σ J e·e over pairs of unit vectors, so a positive J favours parallel spins. There are 2 couplings, out to 7.0 Å, which take in those of longer bonds. The fit misses the energies by 0.00 meV per spin, where those energies span 0.79 meV per spin.", "All of one atom's couplings add up to: Ru +0.43 meV. In such a sum each counts as positive where it favours this order. In the model, parallel spins lie 0.79 meV per spin above this order, with the structure held.", "In the model this order is stable against every small turn, so no spiral, canting or other order lies lower.", "In one direction its order has next to no stiffness, since its layers or chains are hardly coupled or since couplings cancel, and a lone layer or chain of such spins never quite orders. So the Monte Carlo's figure is only an estimate: the temperature at which the order spreads across the finite sample that was simulated, or across one of its layers. Whether and where the real crystal orders would depend on its anisotropy and on quantum fluctuations, which are left out. Couplings that oppose this order cancel 45% of those that favour it. The Monte Carlo's figure is sensitive to errors in that share.", "The magnons are from linear spin-wave theory without anisotropy. The long waves' speed in the slowest direction couldn't be settled.", "The remaining notes are on the crystal's structure and ground state.", "The magnetic order is undecided, since the lowest states are too close to rank with confidence.", "The gap depends on the order: in r²SCAN+rVV10 and on the same k-points, another state, with a net moment of 2.0 μB per formula unit, has a gap that is 0.16 eV narrower.", "The ground state leaves out spin–orbit coupling, which is strong on Ru, and can change or remove the moments, and with them the order and any gap."]}, "run_times": {"this_property": ["r²SCAN+rVV10 single point, 8 runs (spin-polarised): from 8 s (18 atoms, 36 k-points) to 61 s (36 atoms, 24 k-points) on 16 vCPUs, summing to 3.5 min.", "r²SCAN+rVV10 single point, 2 runs (18 atoms, 36 k-points, spin-polarised): 29 to 39 s each on 4 vCPUs (Intel Xeon).", "UppASD, classical Heisenberg Monte Carlo temperature scan with the model's ground state and spin waves (2 spins and 12 couplings per cell, supercells of some thousands of spins): 21 s on 16 vCPUs (AMD EPYC).", "Together these used 66 vCPU-minutes."]}}